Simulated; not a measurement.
{"formula": "Li3Dy2ErS6", "space_group": "C2/m", "property": "relaxed structure and formation energy", "method": {"name": "r²SCAN", "program": "our DFT code", "known_error": "On compounds of trivalent lanthanides with 4f in the core in our tests, it missed measured volumes by 1.5% and five formation enthalpies by 0.1 eV per atom on average. Its competing phases and elements may have used any of our builds. Put on one zero, their energies agreed within 0.13 meV per atom in nine of ten, but about one magnetic run in fifty ended in another state."}, "notes": ["A learned potential took the relaxation's first steps, and DFT finished it. No distortion of lower symmetry was looked for, except any that an order of spins or orbitals brings, so the crystal may be unstable against one.", "The hull is built from a list of measured and predicted phases of these elements, in the same method. Most of those were relaxed by a learned potential and then loosely by DFT, which in a few left the potential's cell as it was.", "A label such as Li1 counts that element's sites, in the structure's order.", "The formation energy is relative to bcc Li, hcp Dy (taken without spin, though weak 5d moments would lower that metal by about 20 meV per atom in r²SCAN with 4f frozen), hcp Er (taken without spin, though weak 5d moments would lower that metal by about 20 meV per atom in r²SCAN with 4f frozen) and orthorhombic S₈.", "Our list of phases has no other structure of this formula, so none was compared.", "Dy and Er are calculated as trivalent, with their 4f electrons held in the core, so those moments and levels are left out. Their PAW files are pslibrary's, regenerated with an added f projector that was set by agreement with VASP.", "Holding 4f in the core leaves false steps in formation energy from one lanthanide to the next. The energy above the hull mostly cancels these steps. A frozen 4f shell overstates the lanthanides' contraction. In our r²SCAN tests against measured cells, insulators' volumes were typically 2% too large with Pr or Nd and 1 to 2% too small with Dy to Tm, against 0.5% too large with Y, La or Lu.", "The gap in r²SCAN is usually too narrow, but the 4f levels that are left out, above all Pr's and Tb's, can really lie inside a wide gap, and make the real one narrower still."], "structure": {"cell": {"a": 6.738, "b": 11.672, "c": 6.562, "beta": 110.01}, "sites": [["Li", "2a", 0, 0, 0], ["Li", "4g", 0, 0.3346, 0], ["Dy", "4h", 0, 0.1668, 0.5], ["Er", "2d", 0, 0.5, 0.5], ["S", "4i", 0.2519, 0, 0.7486], ["S", "8j", 0.2485, 0.3345, 0.749]], "relaxed_in": "r²SCAN", "before_relaxation": {"source": "a calculated one from the Alexandria database", "space_group": "C2/m", "cell": {"a": 6.758, "b": 11.705, "c": 6.569, "beta": 110.06}, "sites": [["Li", "2a", 0, 0, 0], ["Li", "4g", 0, 0.3341, 0], ["Dy", "4h", 0, 0.1667, 0.5], ["Er", "2d", 0, 0.5, 0.5], ["S", "4i", 0.2521, 0, 0.7496], ["S", "8j", 0.249, 0.3344, 0.7501]]}}, "values": {"formation_energy_eV_per_atom": -2.129, "energy_above_hull_meV_per_atom": 0, "band_gap_eV": 2.35, "gap_is_direct": false, "least_direct_gap_eV": 2.85, "density_g_per_cm3": 4.83, "volume_Å3_per_atom": 20.2, "magnetic_order_without_4f_moments": "none", "dimensions_of_bonding": 3, "is_polar": false, "nearest_neighbours_Å": {"Er–S": 2.71, "Li–S": 2.71, "Dy–S": 2.73}, "neighbours": {"Li1": "6 S (4 at 2.72 and 2 at 2.74 Å) [LiS₆ octahedron]", "Li2": "6 S (2 at 2.71, 2 at 2.72 and 2 at 2.75 Å) [LiS₆ octahedron]", "Dy": "6 S at 2.73 Å [DyS₆ octahedron]", "Er": "6 S at 2.71 Å [ErS₆ octahedron]", "S1": "1 Er at 2.71 Å, 3 Li (2 at 2.71 and 1 at 2.74 Å) and 2 Dy at 2.73 Å", "S2": "1 Er at 2.71 Å, 3 Li (2 at 2.72 and 1 at 2.75 Å) and 2 Dy at 2.73 Å"}, "shortest_distances_of_other_pairs_Å": {"Li–Er": 3.81, "Li–Dy": 3.81, "Li–Li": 3.86, "Dy–Dy": 3.89, "Dy–Er": 3.89}, "lowest_mixture_of_other_formulas": [{"formula": "LiDyS2", "space_group": "R-3m", "share_of_atoms": 0.667, "formation_energy_eV_per_atom": -2.126, "structure_is_from": "the Materials Project"}, {"formula": "LiErS2", "space_group": "R-3m", "share_of_atoms": 0.333, "formation_energy_eV_per_atom": -2.135, "structure_is_from": "the Materials Project"}], "energy_above_that_mixture_meV_per_atom": 0}, "notes_on_the_results": {"notes": ["Through its 6 S, each Li shares edges with 6 Li, 4 Dy and 2 Er, and corners with 4 Dy and 2 Er. Through its 6 S, Dy shares edges with 6 Li, 3 Dy and 3 Er, and corners with 6 Li. Through its 6 S, Er shares edges with 6 Li and 6 Dy, and corners with 6 Li.", "No moments survive from a start with parallel spins.", "The band gap is indirect, from a point near k = (0, 0.22, 0) to the zone-boundary point k = (0.5, 0.5, −0.5). The least direct gap lies at the zone-boundary point k = (0.5, 0.5, −0.5). Here k is in the reciprocal axes of the conventional cell."]}, "run_times": {"relaxation_and_ground_state": ["The learned potential PET-OMat, first guess at the structure, which DFT may not use (12 atoms): 8 s on 4 vCPUs (Intel Xeon).", "Our DFT code, r²SCAN single point, 2 runs (12 atoms): 22 s (36 k-points, spin-polarised) and 26 s (180 k-points) on 4 vCPUs (Intel Xeon).", "Our DFT code, r²SCAN relaxation (12 atoms, 36 k-points, 6 steps): 19 s on 4 vCPUs (Intel Xeon).", "Our DFT code, r²SCAN single point with band energies (12 atoms, 36 k-points, bands at 98 k-points): 11 s on 16 vCPUs (Intel Xeon).", "Our DFT code, r²SCAN single point with band energies, 2 runs (12 atoms, 36 k-points): 14 s (bands at 34 k-points) and 17 s (bands at 51 k-points) on 4 vCPUs (Intel Xeon).", "Together these used 10 vCPU-minutes."]}}